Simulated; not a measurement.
{"formula": "In0.25Ga0.75Se", "space_group": "P-6m2", "property": "random alloy", "of": {"alloy": "In1-xGaxSe", "x": 0.75}, "method": {"name": "r²SCAN+rVV10 on a special quasirandom cell of 96 atoms, at 0 K and without the entropy of mixing; the gap is HSE06's without spin–orbit coupling, self-consistent on one k-point, plus what a dense mesh adds in the end members, and with degenerate band edges averaged", "program": "The DFT code, and icet 4.0 for the arrangement", "known_error": "In our tests on 150 semiconductors to which it gave 1 to 4 eV, HSE06 missed the measured gap by 0.3 eV on average, and was up to about 1 eV too narrow in ionic ones; in 15 alloys, mostly of tetrahedral semiconductors, its bowing was 0.2 eV off on average."}, "notes": ["The gap with spin–orbit coupling is HSE06's, less the 0.02 eV that the coupling takes from the end members' gaps in r²SCAN+rVV10, in proportion.", "The distances are means over each shared site's 4 nearest atoms.", "In is spread evenly over 2 kinds of site, though real atoms may prefer one.", "The formation energy is relative to fcc In, α-Ga and trigonal Se.", "Our list of phases has no other structure of this formula, so none was compared."], "structure": {"cell": {"a": 3.82, "c": 16.318}, "sites": [[{"In": 0.25, "Ga": 0.75}, "2g", 0, 0, 0.0773], [{"In": 0.25, "Ga": 0.75}, "2h", "1/3", "2/3", 0.4227], ["Se", "2g", 0, 0, 0.3502], ["Se", "2i", "2/3", "1/3", 0.1498]], "relaxed_in": "r²SCAN+rVV10", "starting_structure": "one between the relaxed InSe and GaSe, both begun in the structure of InSe, which is a calculated one from the Materials Project"}, "values": {"band_gap_eV": 1.62, "band_gap_with_spin_orbit_eV": 1.6, "gap_type": "direct", "valence_top_at": "Γ", "conduction_bottom_at": "Γ", "gaps_to_the_conduction_edge_at_other_points_eV": {"L": 1.96}, "bowing_at_this_x_eV": 0.28, "end_members_gaps_in_this_structure_eV": {"InSe": 1.15, "GaSe": 1.84}, "mixing_energy_meV_per_atom": 10.3, "interaction_parameter_eV_per_shared_site": 0.11, "formation_energy_eV_per_atom": -0.661, "density_g_per_cm3": 5.15, "volume_Å3_per_atom": 25.78, "volume_above_vegards_law_percent": 0.3, "mean_nearest_neighbour_distances_Å": {"In–In": 2.74, "In–Ga": 2.59, "In–Se": 2.63, "Ga–Ga": 2.45, "Ga–Se": 2.46}}, "ground_state": {"method": "r²SCAN+rVV10", "program": "dft", "energy_above_hull_meV_per_atom": 10}, "notes_on_the_results": {"notes": ["The structure is the supercell's average, in InSe's symmetry, and the atoms lie up to 0.24 Å from its sites. A learned potential took the relaxation's first steps, and DFT finished it."]}, "run_times": {"this_property": ["r²SCAN+rVV10 single point, 6 runs (8 atoms): from 9 s (72 k-points, spin-polarised) to 19 s (96 k-points) on 4 vCPUs (AMD EPYC), summing to 84 s.", "r²SCAN+rVV10 relaxation, 7 runs (8 atoms): from 7 s (72 k-points, 2 steps) to 17 s (72 k-points, 7 steps) on 4 vCPUs (AMD EPYC), summing to 88 s.", "r²SCAN+rVV10 relaxation, 3 runs: from 6 s (8 atoms, 300 k-points, 5 steps) to 3.7 min (96 atoms, 2×2×2 k-mesh, 6 steps) on 16 vCPUs (AMD EPYC), summing to 4.0 min.", "r²SCAN+rVV10 single point with band energies, 2 runs: 8 s (8 atoms, 128 k-points, bands at 78 k-points) and 40 s (96 atoms, 1 k-point, bands at 3 k-points) on 16 vCPUs (AMD EPYC).", "r²SCAN+rVV10 single point with band energies, 5 runs (8 atoms): from 7 s (128 k-points, bands at 3 k-points) to 15 s (72 k-points, bands at 56 k-points) on 4 vCPUs (AMD EPYC), summing to 53 s.", "The learned potential PET-MAD, first guess at the structure, which DFT may not use (8 atoms): 18 s on 4 vCPUs (AMD EPYC).", "The learned potential PET-MAD, relaxations of the shaken end members, with the choice of their supercell (96 atoms): 35 s on 4 vCPUs (AMD EPYC).", "HSE06 single point with band energies, 4 runs (8 atoms, bands at 3 k-points): from 22 s (12 k-points) to 40 s (98 k-points) on 16 vCPUs (AMD EPYC), summing to 1.9 min.", "icet and the learned potential PET-MAD, search for a special quasirandom structure, and its relaxation to start DFT from (96 atoms): 47 s on 4 vCPUs (AMD EPYC).", "r²SCAN+rVV10+SOC single point with band energies, 2 runs (8 atoms, 12 k-points, bands at 3 k-points): 22 to 29 s each on 4 vCPUs (AMD EPYC).", "HSE06 single point with unfolded bands (96 atoms, 1 k-point, bands at 2 k-points): 49 min on 32 vCPUs (AMD EPYC).", "Together these used 28 vCPU-hours.", "Its runs, timed or not, include those on its pure end members."]}}